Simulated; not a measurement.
{"formula": "Pu2O2S", "space_group": "P-3m1", "property": "effective masses", "method": {"name": "r²SCAN without spin–orbit coupling or phonons, as the bare bands' conductivity masses, averaged over each edge's carriers at 300 K", "program": "The DFT code and BoltzTraP2 26.3.1"}, "notes": ["A carrier's mass is the harmonic mean over directions.", "The distance to the next band is the least at one k-point, among the states within 0.1 eV of the edge.", "The masses are averaged over magnetic domains.", "The moments are held in their order, which a real crystal may have lost at 300 K. Another order, even of nearly the same energy, can halve or double a heavy mass.", "The magnetic cell is 4 times as large as the crystal's primitive cell. That folds the bands, so the next band can be the same one, brought from another wavevector.", "In reality an actinide's 5f bands are much changed by spin–orbit coupling and by correlation, which are left out, so the figures for any edge that is made of them are only a rough guide.", "The remaining notes are on the crystal's structure and ground state.", "A partly filled 5f shell has several states in r²SCAN, and a calculation can end in one that is up to 0.1 eV per atom above the lowest, with another gap and another ranking of the magnetic orders.", "r²SCAN puts the filled 5f levels of plutonium too high and the empty ones too low, so the real gap may be much wider than r²SCAN's, as it was by 1.5 to 2 eV in our tests of three dioxides.", "The ground state's two gaps alone don't show whether spin–orbit coupling has inverted the bands.", "With spin–orbit coupling a gap in r²SCAN is usually too narrow, unless the bands are inverted, so it needn't be nearer the real one than the gap without.", "r²SCAN can choose the wrong magnetic order, or give one to a crystal that really has none."], "caution": "Some of these results are doubtful; see the notes after them.", "values": {"electron_mass_mₑ": 3.9, "electron_masses_by_direction_mₑ": {"in the ab plane": 7.7, "along c": 1.9}, "electron_density_of_states_mass_mₑ": 4.9, "effective_density_of_conduction_states_at_300_K_per_cm3": 2.8e+20, "distance_to_the_next_conduction_band_of_its_spin_eV": 0.05, "hole_mass_mₑ": 3.3, "hole_masses_by_direction_mₑ": {"in the ab plane": 5.9, "along c": 1.7}, "hole_density_of_states_mass_mₑ": 3.6, "effective_density_of_valence_states_at_300_K_per_cm3": 1.7e+20, "distance_to_the_next_valence_band_of_its_spin_eV": 0.11}, "structure": {"cell": {"a": 3.917, "c": 6.78}, "sites": [["Pu", "2d", "1/3", "2/3", 0.2791], ["O", "2d", "1/3", "2/3", 0.6251], ["S", "1a", 0, 0, 0]], "relaxed_in": "r²SCAN", "starting_structure": "a measured one from the Crystallography Open Database"}, "ground_state": {"method": "r²SCAN", "program": "dft", "energy_above_hull_meV_per_atom": 0, "magnetic_order": "antiferromagnetic"}, "notes_on_the_results": {"notes": ["Spin–orbit coupling, which is left out, takes much of r²SCAN's gap, so the real masses may be far from these, and even several times lighter.", "HSE06 puts a band edge in another valley, so the masses may differ from these.", "The gap of these bands, 0.29 eV, is well under HSE06's, 2.28, so their edges may be other states than the real ones, or have other shapes.", "The remaining notes are on the crystal's structure and ground state.", "The ground state's moments on plutonium are the spins alone, without the orbital moments that spin–orbit coupling brings. The real moments on plutonium, and their order, may be quite different, or they may vanish.", "In its magnetic order, a distortion strains the crystal by up to 0.2% and shifts atoms by up to 0.05 Å, which is averaged out in the structure that is given."], "on_the_method": {"known_error": "We have no test on magnets or on bands as narrow as its electrons' and holes', whose masses depend strongly on the functional, and whose real carriers often hop as small polarons."}}, "run_times": {"this_property": ["r²SCAN single point with band energies, 5 runs (20 atoms, 384 k-points, spin-polarised): from 6.0 min (bands at 110 k-points) to 11 min (bands at 92 k-points) on 32 vCPUs (AMD EPYC), summing to 47 min.", "BoltzTraP2, band interpolation and Boltzmann transport (20 atoms, 30 bands, 462 irreducible k-points): 14 s on 4 vCPUs (AMD EPYC).", "Together these used 25 vCPU-hours."]}}